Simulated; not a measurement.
{"formula": "Sr3Ca2(PO4)3F", "space_group": "P1", "property": "relaxed structure and formation energy", "method": {"name": "r²SCAN", "program": "dft", "known_error": "On oxides and halides in our tests, it missed measured formation enthalpies by 0.07 eV per atom and volumes by 1% on average. Its competing phases and elements may have used any of our builds. Put on one zero, their energies agreed within 0.13 meV per atom in nine of ten, but about one magnetic run in fifty ended in another state."}, "notes": ["The hull is built from a list of measured and predicted phases of these elements, in the same method. Most of those were relaxed by a learned potential and then loosely by DFT, which in a few left the potential's cell as it was.", "A label such as Sr1 counts that element's sites, in the structure's order.", "Our list of phases has no other structure of this formula, so none was compared.", "The relaxed crystal is itself among the listed phases, one from the Materials Project.", "The gap in r²SCAN is typically 20 to 30% too narrow, by our tests."], "values": {"formation_energy_eV_per_atom": -3.256, "energy_above_hull_meV_per_atom": 4, "cohesive_energy_eV_per_atom": 5.86, "band_gap_eV": 6.19, "gap_is_direct": true, "least_direct_gap_eV": 6.19, "density_g_per_cm3": 3.8, "volume_Å3_per_atom": 13.47, "magnetic_order": "none", "dimensions_of_bonding": 3, "is_polar": true, "nearest_neighbours_Å": {"P–O": 1.54, "Ca–F": 2.31, "Ca–O": 2.35, "Sr–F": 2.38, "Sr–O": 2.46}, "neighbours": {"Sr1, Sr4 and Sr6": "1 F at 2.39 to 2.47 Å and 7 O at 2.46 to 3.08 Å [more O from 3.38 Å]", "Sr2": "1 F at 2.38 Å and 6 O at 2.46 to 2.77 Å [1 more O at 3.18 Å]", "Sr3 and Sr5": "9 O at 2.55 to 2.79 Å", "Ca1": "8 O at 2.35 to 2.89 Å [1 more O at 3.28 Å]", "Ca2 and Ca3": "1 F at 2.31 to 2.32 Å and 6 O at 2.35 to 2.75 Å [distorted CaFO₆ pentagonal bipyramid]", "Ca4": "9 O (6 at 2.37 to 2.43 and 3 at 3.07 to 3.16 Å)", "P1, P2, P3, P4, P5 and P6": "4 O at 1.54 to 1.55 Å", "O1, O2, O3, O5, O6, O10, O14, O16, O17, O22, O23 and O24": "1 P at 1.54 to 1.55 Å, 1 Ca at 2.35 to 2.62 Å and 2 Sr at 2.46 to 2.80 Å", "O4 and O18": "1 P at 1.54 Å and 3 Sr at 2.46 to 2.71 Å", "O7 and O19": "1 P at 1.54 Å, 2 Sr at 2.47 to 2.59 Å and 1 Ca at 2.81 to 3.08 Å", "O8 and O20": "1 P at 1.54 Å, 1 Ca at 2.43 to 2.44 Å and 2 Sr (1 at 2.48 to 2.60 and 1 at 2.96 to 3.07 Å)", "O9 and O15": "1 P at 1.54 Å, 2 Ca (1 at 2.41 to 2.46 and 1 at 2.75 to 2.89 Å) and 1 Sr at 2.48 to 2.57 Å", "O11, O12 and O13": "1 P at 1.55 Å, 2 Ca at 2.35 to 2.66 Å and 1 Sr at 2.61 to 2.66 Å", "O21": "1 P at 1.55 Å, 2 Ca at 2.45 and 3.07 Å and 2 Sr at 2.61 and 3.08 Å", "F1": "3 Sr (1 at 2.38, 1 at 2.39 and 1 at 2.40 Å)", "F2": "2 Ca at 2.31 and 2.32 Å and 1 Sr at 2.47 Å"}, "shortest_distances_of_other_pairs_Å": {"Ca–P": 3.05, "Sr–P": 3.21, "Sr–Ca": 3.54, "Sr–Sr": 3.98}, "lowest_mixture_of_other_formulas": [{"formula": "Sr5(PO4)3F", "space_group": "P6_3/m", "share_of_atoms": 0.6, "formation_energy_eV_per_atom": -3.262, "structure_is_from": "the Materials Project"}, {"formula": "Ca5(PO4)3F", "space_group": "P6_3/m", "share_of_atoms": 0.4, "formation_energy_eV_per_atom": -3.257, "structure_is_from": "the Materials Project"}], "energy_above_that_mixture_meV_per_atom": 4}, "structure": {"cell": {"a": 7.127, "b": 9.553, "c": 9.577, "alpha": 119.84, "beta": 90.12, "gamma": 90.12}, "sites": [["Sr", "1a", 0, 0, 0], ["Sr", "1a", -0.002, 0.7781, 0.2656], ["Sr", "1a", 0.2501, 0.3508, 0.92], ["Sr", "1a", 0.4962, 0.0334, 0.4917], ["Sr", "1a", 0.7506, 0.6848, 0.5826], ["Sr", "1a", 1.0061, 0.2757, 0.4914], ["Ca", "1a", 0.2522, 0.6954, 0.5829], ["Ca", "1a", 0.5054, 0.2616, 0.2432], ["Ca", "1a", 0.5008, 0.7635, 0.994], ["Ca", "1a", 0.7469, 0.3535, 0.9189], ["P", "1a", -0.0004, 0.0522, 0.6542], ["P", "1a", 0.005, 0.6193, 0.8806], ["P", "1a", 0.0064, 0.3863, 0.2226], ["P", "1a", 0.5064, 0.4157, 0.6178], ["P", "1a", 0.504, 0.9861, 0.8508], ["P", "1a", 0.5019, 0.6465, 0.2801], ["O", "1a", 0.0198, 0.6769, 0.7566], ["O", "1a", 0.0149, 0.869, 0.5892], ["O", "1a", 0.0248, 0.5103, 0.4036], ["O", "1a", 0.1804, 0.1174, 0.6188], ["O", "1a", 0.1857, 0.2828, 0.1603], ["O", "1a", 0.1832, 0.6658, 0.9867], ["O", "1a", 0.3284, 0.7566, 0.33], ["O", "1a", 0.3489, 0.3248, 0.4947], ["O", "1a", 0.3318, 0.9356, 0.9125], ["O", "1a", 0.4872, 0.9054, 0.6659], ["O", "1a", 0.471, 0.5995, 0.7086], ["O", "1a", 0.4881, 0.5436, 0.3636], ["O", "1a", 0.519, 0.1717, 0.9325], ["O", "1a", 0.5203, 0.3526, 0.7376], ["O", "1a", 0.5144, 0.5408, 0.0955], ["O", "1a", 0.6864, 0.3828, 0.5182], ["O", "1a", 0.6777, 0.9141, 0.8879], ["O", "1a", 0.6766, 0.7552, 0.3469], ["O", "1a", 0.8352, 0.0873, 0.572], ["O", "1a", 0.8383, 0.2729, 0.1941], ["O", "1a", 0.8341, 0.6983, 0.9914], ["O", "1a", 0.9708, 0.1429, 0.8384], ["O", "1a", 0.9821, 0.434, 0.7945], ["O", "1a", 0.9772, 0.4742, 0.1255], ["F", "1a", 0.0531, 0.0189, 0.256], ["F", "1a", 0.5343, 0.0112, 0.2254]], "relaxed_in": "r²SCAN", "before_relaxation": {"source": "a calculated one from the Materials Project", "space_group": "P1", "cell": {"a": 7.163, "b": 9.727, "c": 9.73, "alpha": 119.91, "beta": 90.06, "gamma": 90.02}, "sites": [["Sr", "1a", 0, 0, 0], ["Sr", "1a", 0.0002, 0.769, 0.2599], ["Sr", "1a", 0.2521, 0.3462, 0.9176], ["Sr", "1a", 0.499, 0.0199, 0.4924], ["Sr", "1a", 0.7502, 0.6802, 0.5818], ["Sr", "1a", 0.9989, 0.268, 0.493], ["Ca", "1a", 0.2499, 0.6805, 0.5823], ["Ca", "1a", 0.4992, 0.2629, 0.251], ["Ca", "1a", 0.4996, 0.766, 0.9951], ["Ca", "1a", 0.7491, 0.345, 0.9161], ["P", "1a", 0.0009, 0.0453, 0.6531], ["P", "1a", 0.0023, 0.6144, 0.88], ["P", "1a", 0.0026, 0.3816, 0.2208], ["P", "1a", 0.5007, 0.4141, 0.6198], ["P", "1a", 0.5011, 0.9798, 0.8486], ["P", "1a", 0.502, 0.639, 0.2782], ["O", "1a", 0.012, 0.673, 0.7581], ["O", "1a", 0.0117, 0.8635, 0.5886], ["O", "1a", 0.0125, 0.5033, 0.4013], ["O", "1a", 0.1777, 0.1046, 0.6062], ["O", "1a", 0.1821, 0.2778, 0.1656], ["O", "1a", 0.1822, 0.6633, 0.9843], ["O", "1a", 0.3282, 0.7481, 0.3289], ["O", "1a", 0.3289, 0.3519, 0.5078], ["O", "1a", 0.3289, 0.928, 0.9087], ["O", "1a", 0.4871, 0.894, 0.6643], ["O", "1a", 0.4892, 0.5987, 0.7172], ["O", "1a", 0.4905, 0.5391, 0.3629], ["O", "1a", 0.511, 0.1629, 0.9236], ["O", "1a", 0.5109, 0.3425, 0.7305], ["O", "1a", 0.5128, 0.5325, 0.0953], ["O", "1a", 0.6743, 0.3667, 0.5096], ["O", "1a", 0.6764, 0.9148, 0.8918], ["O", "1a", 0.6773, 0.7475, 0.3433], ["O", "1a", 0.8291, 0.0874, 0.5848], ["O", "1a", 0.8305, 0.271, 0.1829], ["O", "1a", 0.8307, 0.6871, 0.9908], ["O", "1a", 0.9852, 0.1375, 0.8373], ["O", "1a", 0.9849, 0.43, 0.7932], ["O", "1a", 0.985, 0.4694, 0.1238], ["F", "1a", 0.0124, 0.0135, 0.2544], ["F", "1a", 0.5052, 0.0131, 0.2315]]}}, "notes_on_the_results": {"notes": ["DFT reaches this structure both by itself and after a learned potential has taken the relaxation's first steps. No distortion of lower symmetry was looked for, except any that an order of spins or orbitals brings, so the crystal may be unstable against one.", "Through its 6 to 9 O and 0 to 1 F, each Sr shares faces with 0 to 2 Ca, edges with 3 to 4 Sr, 2 to 3 Ca and 1 to 3 P, and corners with 0 to 3 Sr, 0 to 4 Ca and 3 to 4 P. Through its 6 to 9 O and 0 to 1 F, each Ca shares faces with 0 to 2 Sr, edges with 3 to 4 Sr, 1 to 2 Ca and 1 to 3 P, and corners with 1 to 4 Sr, 0 to 2 Ca and 3 to 4 P. Through its 4 O, each P shares edges with 1 to 3 Sr and 1 to 2 Ca, and corners with 2 to 5 Sr and 1 to 3 Ca.", "The formation energy is relative to fcc Sr (ferromagnetic in r²SCAN, unlike the real metal; the moments lower that metal by about 8 meV per Sr atom), fcc Ca, black P (measured enthalpies usually start from red P or else from white P, which lies higher), O₂ molecules and F₂ molecules.", "No moments survive from a start with parallel spins.", "The band gap is direct, at Γ."]}, "run_times": {"relaxation_and_ground_state": ["The learned potential PET-MAD, first guess at the structure, which DFT may not use (42 atoms): 22 s on 4 vCPUs (Intel Xeon).", "r²SCAN single point, 3 runs (42 atoms): from 31 s (24 k-points, spin-polarised) to 51 s (80 k-points) on 16 vCPUs (AMD EPYC), summing to 1.9 min.", "r²SCAN relaxation, 2 runs (42 atoms, 5 steps): 17 s (12 k-points) and 37 s (24 k-points) on 16 vCPUs (AMD EPYC).", "r²SCAN single point with band energies, 2 runs (42 atoms, 24 k-points): 21 s (bands at 8 k-points) and 82 s (bands at 106 k-points) on 16 vCPUs (AMD EPYC).", "Together these used 74 vCPU-minutes."]}}